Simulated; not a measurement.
{"material": "amorphous SiO₂/largely crystalline HfO₂ with an oxide layer of 75% Ge and 25% Ce", "family": "dipole layers between amorphous silica and largely crystalline hafnia", "design": {"dopant": "Ge", "codopant": "Ce", "share": 25}, "added_cations_1e14_per_cm2": {"Ce": 1.81, "Ge": 5.44}, "method": "Learned potentials made this structure. NEP89 quenched the two films, and PET-MAD relaxed them, and then, with every mass set to 25 u, melted the middle of the stack at 5000 K, held it at 3200 K for 4.5 ps, cooled it to 1400 K in 9 ps and then to 100 K, and relaxed it. r²SCAN at 500 eV (PAW, Γ point, dipole correction) then relaxed it for up to 12 steps, towards 0.12 eV/Å. Atoms tagged 0 stayed where the potentials put them, and those tagged 2 moved as one body. The undoped stacks' and crystalline oxides' values were calculated beforehand in the DFT code, with the same PAW files. A threshold shift is the vacuum step of a blank, which is the same stack with a layer of HfO₂, less this stack's.", "check_against_measurements": "This method missed its check: for six elements, differences between mean shifts were 0.32 V off, where 0.25 was allowed and predicting no change gives 0.44. That supports a large change's direction, and not its size. The other quantities are unchecked. No measured shift was compared for Ce. No measured shift was compared for Ge.", "limits": "There is no silicon channel, gate metal or fixed charge, and the layer was put at the interface by hand. The potentials have no explicit long-range electrostatics. PET-MAD's energies favour large dipoles more than r²SCAN's do, so it probably exaggerates differences between layers. The slab's free faces can set its gap. The melt's height is fixed by an assumed volume for each oxide, which the added thickness mostly repeats.", "note": "This is one small glass. Its step scatters from glass to glass by 0.6 to 1.2 V, depending on the layer, so only the mean of many is a prediction. A state's shares are as the DFT code divides it among the atoms, and another division would give other shares.", "zero_of_the_shifts": "The blank only adds HfO₂ to HfO₂, which should shift nothing, yet its vacuum step lies 0.26 ± 0.05 V from that of the stack with no layer, for an unknown cause. So the zero of these shifts is unsure by about that much, and those from the blank were mostly more negative than the measured ones.", "threshold_shift_of_all_cells_V": {"mean": -0.281, "standard_error": 0.07, "cells": 121, "mean_from_the_stack_with_no_layer": -0.006}, "r2SCAN": {"vacuum_step_hafnia_less_silica_eV": -1.374, "slab_gap_eV": 1.762, "highest_filled_state_shares": {"Si": 0.0, "O": 0.94, "Hf": 0.03, "Ge": 0.02, "Ce": 0.01}, "lowest_empty_state_shares": {"Si": 0.0, "O": 0.04, "Hf": 0.0, "Ge": 0.0, "Ce": 0.96}, "threshold_shift_V": -0.03, "largest_force_left_eV_per_angstrom": 0.113, "dopants": {"Ce": {"effective_coordination_number": 4.61, "oxygen_bond_angstrom": 2.222, "share_of_its_oxygens_on_Si": 0.0, "share_of_its_oxygens_on_Hf": 0.8}, "Ge": {"effective_coordination_number": 3.96, "oxygen_bond_angstrom": 1.752, "share_of_its_oxygens_on_Si": 0.33, "share_of_its_oxygens_on_Hf": 0.48}}, "Si_O_Si_bridges": 43, "oxygens_on_one_Si": 10, "O_O_bonds": 0}, "structure_from_the_learned_potentials": {"cell_angstrom": [10.5, 10.5, 29.0], "elements": "Si O Si O O Si Si O Si O O O O Si O Si O O O O Si O Si O O Si Si Si O O O O Si O O Si O O O Si O O O Si O Si O O O O O O O Si Si O O O O O O O Si Si Si O Si O O Si O O O Hf O O O Hf Hf O Hf O O O O O O O O O O Hf O O O Hf O O O Hf O O O O O Hf O O O Hf O Hf O Hf Hf O Hf O O O O O Hf Hf O Hf Hf O O O Hf O Hf Hf O O Hf O O O Hf O Hf Hf O Ge O Ge O O Ge O Ce O O O O Ge O O O O O Ge Ge Ce O O", "tags": "000011000110111111111010000111101010110101001101010011001110000000001100122111212212122122211111112122112221221221221211122211112212211221222111111111111111111111111111", "positions_angstrom": [[4.75, 7.036, 8.554], [2.42, 5.132, 5.808], [0.911, 1.338, 6.073], [9.968, 1.146, 5.304], [5.473, 6.286, 14.723], [7.249, 5.537, 9.238], [4.015, 5.354, 6.186], [6.361, 6.863, 8.764], [9.177, 10.267, 5.737], [10.162, 8.166, 9.628], [9.871, 8.596, 17.002], [8.077, 5.046, 7.907], [1.876, 4.077, 12.359], [3.626, 9.418, 9.737], [6.307, 4.311, 9.83], [9.812, 8.449, 11.176], [3.022, 4.822, 10.146], [10.035, 7.06, 11.988], [4.519, 0.217, 9.115], [2.155, 8.917, 9.141], [1.661, 4.721, 9.265], [4.184, 5.686, 7.795], [4.393, 5.288, 14.009], [8.884, 2.545, 8.019], [4.571, 6.675, 5.398], [6.017, 2.934, 6.161], [1.333, 4.062, 6.402], [7.762, 9.785, 12.604], [3.818, 8.238, 13.58], [9.704, 4.491, 12.328], [8.243, 8.782, 11.4], [9.097, 10.41, 7.377], [0.44, 3.624, 11.732], [2.568, 8.235, 5.417], [4.809, 2.528, 11.542], [8.727, 3.839, 7.046], [0.122, 9.785, 11.693], [6.659, 1.652, 9.868], [7.56, 3.459, 5.956], [8.923, 5.871, 11.958], [10.188, 4.301, 6.408], [7.023, 3.243, 12.195], [1.618, 2.688, 5.567], [0.97, 7.788, 8.77], [1.273, 6.235, 8.908], [9.902, 0.744, 11.431], [4.386, 8.223, 7.494], [8.48, 0.715, 12.212], [6.209, 0.022, 7.413], [9.689, 0.843, 9.824], [0.701, 8.116, 7.235], [10.209, 9.089, 5.216], [0.511, 3.992, 10.141], [2.884, 5.197, 11.709], [6.171, 10.5, 5.783], [0.667, 1.459, 7.673], [8.258, 5.854, 10.47], [4.377, 5.232, 12.375], [4.319, 7.884, 9.88], [5.818, 1.536, 5.321], [7.659, 10.104, 5.207], [1.819, 3.884, 7.923], [4.148, 8.184, 5.871], [5.887, 1.155, 8.522], [1.2, 8.951, 5.931], [4.926, 4.071, 5.768], [9.696, 1.158, 8.263], [5.078, 9.391, 5.282], [2.217, 6.674, 11.909], [6.234, 2.974, 10.748], [1.77, 10.483, 5.943], [5.759, 2.565, 7.732], [5.695, 6.269, 17.69], [4.341, 2.397, 23.369], [0.341, 9.401, 21.78], [4.549, 0.607, 19.569], [8.631, 5.4, 17.813], [6.118, 9.538, 19.56], [7.007, 7.647, 22.266], [4.25, 3.923, 19.285], [4.344, 5.896, 23.368], [3.198, 0.648, 23.791], [9.237, 3.062, 19.4], [5.64, 7.646, 23.738], [4.904, 3.792, 14.396], [0.343, 5.899, 21.78], [5.592, 9.4, 21.782], [7.73, 9.648, 18.288], [0.388, 4.147, 23.735], [8.117, 2.397, 21.977], [8.12, 5.898, 21.975], [2.555, 5.002, 18.876], [1.538, 8.766, 18.81], [7.798, 4.525, 15.251], [5.6, 1.329, 14.125], [8.173, 9.236, 16.025], [6.345, 2.131, 17.818], [1.899, 0.762, 20.018], [8.448, 4.148, 23.788], [8.301, 1.501, 18.238], [5.589, 2.398, 21.782], [3.2, 7.648, 23.79], [0.796, 6.082, 18.502], [6.523, 7.62, 20.137], [0.338, 2.396, 21.778], [9.593, 2.396, 23.365], [3.197, 4.148, 23.793], [5.98, 9.529, 15.898], [5.639, 4.146, 23.738], [9.596, 9.396, 23.369], [4.696, 8.979, 18.239], [9.592, 5.896, 23.366], [0.391, 0.648, 23.737], [5.514, 5.857, 19.598], [1.756, 4.148, 22.264], [2.87, 9.398, 21.978], [4.262, 10.024, 12.95], [5.592, 5.897, 21.781], [9.916, 0.578, 19.059], [9.243, 2.674, 16.849], [1.349, 4.116, 20.241], [8.45, 0.649, 23.793], [4.343, 9.398, 23.367], [7.006, 0.648, 22.267], [6.17, 9.8, 12.538], [2.918, 10.245, 18.524], [10.068, 9.063, 18.955], [7.051, 0.886, 20.107], [2.867, 2.398, 21.98], [2.87, 5.896, 21.978], [5.484, 2.416, 19.67], [5.64, 0.649, 23.74], [1.756, 0.647, 22.263], [5.138, 7.752, 16.586], [1.656, 0.118, 16.932], [8.118, 9.398, 21.984], [1.758, 7.647, 22.264], [1.011, 7.753, 14.498], [8.449, 7.645, 23.792], [0.39, 7.649, 23.736], [7.005, 4.147, 22.264], [1.476, 3.031, 17.97], [5.892, 1.008, 16.084], [0.557, 2.272, 19.62], [0.238, 2.035, 11.937], [2.541, 0.999, 15.724], [7.762, 6.213, 13.054], [9.014, 4.326, 16.512], [6.721, 4.193, 20.136], [2.633, 5.059, 16.842], [5.584, 2.763, 13.14], [9.346, 7.542, 19.939], [1.264, 7.239, 16.611], [1.938, 2.591, 15.24], [3.626, 6.481, 19.526], [3.984, 1.026, 16.823], [7.886, 0.728, 16.271], [7.266, 6.087, 14.703], [8.335, 9.363, 14.07], [2.95, 0.346, 14.202], [3.371, 9.931, 11.254], [2.917, 5.781, 14.404], [7.416, 7.355, 15.868], [2.364, 7.293, 13.556], [1.488, 3.8, 16.385], [9.52, 5.482, 19.719], [0.132, 4.838, 15.883], [3.207, 7.848, 16.365]]}, "structure_after_r2SCAN": {"cell_angstrom": [10.5, 10.5, 29.0], "elements": "Si O Si O O Si Si O Si O O O O Si O Si O O O O Si O Si O O Si Si Si O O O O Si O O Si O O O Si O O O Si O Si O O O O O O O Si Si O O O O O O O Si Si Si O Si O O Si O O O Hf O O O Hf Hf O Hf O O O O O O O O O O Hf O O O Hf O O O Hf O O O O O Hf O O O Hf O Hf O Hf Hf O Hf O O O O O Hf Hf O Hf Hf O O O Hf O Hf Hf O O Hf O O O Hf O Hf Hf O Ge O Ge O O Ge O Ce O O O O Ge O O O O O Ge Ge Ce O O", "tags": "000011000110111111111010000111101010110101001101010011001110000000001100122111212212122122211111112122112221221221221211122211112212211221222111111111111111111111111111", "positions_angstrom": [[4.75, 7.036, 8.554], [2.42, 5.132, 5.808], [0.911, 1.338, 6.073], [9.968, 1.146, 5.304], [5.5, 6.266, 14.712], [7.249, 5.541, 9.231], [4.015, 5.354, 6.186], [6.361, 6.863, 8.764], [9.177, 10.267, 5.737], [10.168, 8.157, 9.635], [9.94, 8.586, 16.978], [8.077, 5.046, 7.907], [1.872, 4.075, 12.359], [3.623, 9.417, 9.73], [6.306, 4.319, 9.829], [9.815, 8.452, 11.176], [3.02, 4.818, 10.146], [10.03, 7.066, 11.996], [4.516, 0.22, 9.11], [2.149, 8.916, 9.142], [1.662, 4.726, 9.263], [4.184, 5.686, 7.795], [4.416, 5.272, 14.001], [8.884, 2.545, 8.019], [4.571, 6.675, 5.398], [6.017, 2.934, 6.161], [1.333, 4.062, 6.402], [7.77, 9.785, 12.591], [3.859, 8.23, 13.567], [9.697, 4.496, 12.325], [8.247, 8.79, 11.381], [9.097, 10.41, 7.377], [0.436, 3.632, 11.727], [2.568, 8.235, 5.417], [4.811, 2.534, 11.538], [8.727, 3.839, 7.046], [0.121, 9.79, 11.691], [6.663, 1.654, 9.864], [7.56, 3.459, 5.956], [8.922, 5.874, 11.942], [10.188, 4.301, 6.408], [7.035, 3.227, 12.181], [1.618, 2.688, 5.567], [0.97, 7.788, 8.77], [1.288, 6.238, 8.893], [9.903, 0.749, 11.426], [4.386, 8.223, 7.494], [8.48, 0.717, 12.205], [6.209, 0.022, 7.413], [9.684, 0.84, 9.822], [0.701, 8.116, 7.235], [10.209, 9.089, 5.216], [0.504, 4.013, 10.141], [2.883, 5.19, 11.708], [6.171, 10.5, 5.783], [0.667, 1.459, 7.673], [8.272, 5.856, 10.452], [4.379, 5.225, 12.368], [4.306, 7.877, 9.878], [5.818, 1.536, 5.321], [7.659, 10.104, 5.207], [1.819, 3.884, 7.923], [4.148, 8.184, 5.871], [5.887, 1.155, 8.522], [1.2, 8.951, 5.931], [4.926, 4.071, 5.768], [9.696, 1.158, 8.263], [5.078, 9.391, 5.282], [2.222, 6.668, 11.92], [6.233, 2.978, 10.737], [1.77, 10.483, 5.943], [5.759, 2.565, 7.732], [5.771, 6.254, 17.692], [4.439, 2.367, 23.37], [0.439, 9.371, 21.782], [4.633, 0.584, 19.564], [8.74, 5.44, 17.781], [6.198, 9.514, 19.561], [7.105, 7.617, 22.267], [4.336, 3.891, 19.293], [4.442, 5.866, 23.369], [3.296, 0.618, 23.792], [9.336, 3.062, 19.379], [5.738, 7.616, 23.739], [4.938, 3.78, 14.38], [0.441, 5.869, 21.781], [5.689, 9.37, 21.783], [7.801, 9.61, 18.281], [0.486, 4.117, 23.736], [8.215, 2.367, 21.978], [8.217, 5.868, 21.976], [2.657, 4.97, 18.873], [1.588, 8.755, 18.778], [7.872, 4.546, 15.222], [5.638, 1.312, 14.122], [8.235, 9.227, 16.01], [6.417, 2.108, 17.824], [1.982, 0.739, 20.005], [8.545, 4.118, 23.789], [8.378, 1.509, 18.225], [5.686, 2.368, 21.783], [3.297, 7.618, 23.791], [0.899, 6.062, 18.497], [6.608, 7.591, 20.134], [0.436, 2.366, 21.779], [9.691, 2.366, 23.366], [3.295, 4.118, 23.794], [6.047, 9.53, 15.946], [5.737, 4.116, 23.739], [9.694, 9.366, 23.37], [4.763, 8.947, 18.255], [9.69, 5.866, 23.367], [0.489, 0.618, 23.738], [5.595, 5.83, 19.602], [1.854, 4.118, 22.266], [2.967, 9.368, 21.979], [4.274, 10.019, 12.935], [5.69, 5.867, 21.782], [9.988, 0.572, 19.036], [9.273, 2.701, 16.832], [1.459, 4.08, 20.236], [8.548, 0.619, 23.794], [4.441, 9.368, 23.368], [7.104, 0.618, 22.268], [6.179, 9.804, 12.525], [2.992, 10.212, 18.517], [10.123, 9.062, 18.931], [7.142, 0.863, 20.101], [2.964, 2.368, 21.981], [2.968, 5.866, 21.979], [5.566, 2.388, 19.682], [5.737, 0.619, 23.741], [1.854, 0.617, 22.264], [5.194, 7.735, 16.604], [1.724, 0.097, 16.93], [8.216, 9.368, 21.986], [1.856, 7.617, 22.265], [1.056, 7.745, 14.517], [8.547, 7.615, 23.793], [0.488, 7.619, 23.738], [7.103, 4.117, 22.265], [1.517, 3.012, 17.954], [5.964, 1.006, 16.089], [0.645, 2.248, 19.63], [0.234, 2.044, 11.926], [2.6, 0.995, 15.733], [7.747, 6.22, 13.022], [9.089, 4.353, 16.482], [6.819, 4.166, 20.13], [2.738, 5.032, 16.844], [5.607, 2.742, 13.129], [9.446, 7.533, 19.937], [1.304, 7.213, 16.619], [2.012, 2.586, 15.236], [3.709, 6.454, 19.536], [4.054, 1.022, 16.812], [7.964, 0.718, 16.27], [7.286, 6.087, 14.678], [8.348, 9.352, 14.049], [2.992, 0.332, 14.21], [3.373, 9.936, 11.248], [2.942, 5.766, 14.401], [7.471, 7.353, 15.838], [2.405, 7.285, 13.561], [1.572, 3.798, 16.378], [9.62, 5.466, 19.711], [0.218, 4.832, 15.864], [3.266, 7.8, 16.376]]}, "run_times": ["melt and quench of 2 cells with the learned potential PET-MAD, 64 runs (168 atoms): 2,099 to 6,248 s each on 4 vCPUs (AMD EPYC, Intel Xeon).", "r²SCAN relaxation, 127 runs (168 atoms): 336 to 10,335 s each on 16 vCPUs (AMD EPYC, Intel Xeon).", "HSE06 single point, 4 runs (168 atoms): 605 to 1,280 s each on 16 vCPUs (AMD EPYC, Intel Xeon)."]}